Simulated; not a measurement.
{"formula": "NiPt8", "space_group": "I4/mmm", "property": "magnetocrystalline anisotropy and orbital moments", "method": {"name": "r²SCAN with spin–orbit coupling, in the projected form, by second variation, summed by tetrahedra", "program": "dft", "known_error": "On 20 ferromagnetic metals in our tests, given their measured structures and orders, it had the measured easy direction for 16 and the anisotropy constant within a factor of two for 10, but another order can reverse its sign. r²SCAN has no unique form for spins that can tilt. On 60 random magnets with small cells, in the DFT code but with smearing, older PAW data and coarser k-meshes, the spin–orbit part in its multicollinear form, which we trust less, differed from the projected form's by a median of 21%, and had the other sign for 6. In the projected form, second variation came within 10% of self-consistent runs for 56 of the 58 of those that had both."}, "notes": ["These values belong to the calculated collinear order, which may well not be the real one, and another order would have others.", "With so heavy an element, second variation can be a third off a self-consistent result.", "The anisotropy is for 0 K, and includes the dipolar energy. We haven't tested the orbital moments against measurements.", "An element's sites are numbered as they come in the structure.", "The remaining notes are on the crystal's structure and ground state.", "r²SCAN can give a metal moments that are too large, or that the real one lacks, and can choose the wrong order."], "caution": "Some of these results are doubtful; see the notes after them.", "values": {"anisotropy_constant_MJ_per_m3": 0.12, "anisotropy_energy_meV_per_magnetic_atom": 0.097, "easy_axis": "a", "hard_axis": "[0 0.10 1]", "direction_is_clear_of_the_k_point_error": false, "spin_magnetisation_T": 0.22, "orbital_moments_μB": {"spins along a": {"Ni": 0.008, "Pt1": 0.049, "Pt2": 0.031}, "spins along [0 1 −0.45]": {"Ni": 0.014, "Pt1": 0.049, "Pt2": 0.031}}}, "structure": {"cell": {"a": 8.294, "c": 3.903}, "sites": [["Ni", "2a", 0, 0, 0], ["Pt", "8h", 0.3374, 0.3374, 0], ["Pt", "8i", 0.3289, 0, 0]], "relaxed_in": "r²SCAN", "starting_structure": "a calculated one from the Open Quantum Materials Database"}, "ground_state": {"method": "r²SCAN", "program": "dft", "energy_above_hull_meV_per_atom": 0, "magnetic_order": "ferromagnetic", "kind_of_order_is_decided_in_this_method": false}, "notes_on_the_results": {"notes": ["Spin–orbit coupling is added to the collinear state by second variation. In r²SCAN the spin moments within atomic spheres are Ni 1.28, Pt1 0.19, Pt2 0.16 μB.", "The easiest direction comes out as a. Spins along [0 1 −0.45] cost 0.097 meV per magnetic atom more, and along [0 0.10 1], the hardest, 0.381. The barrier between the first two is K = 0.116 MJ/m³, to within about 0.085 from the k-points and how they are summed. K is too near its error, so which direction is easier isn't settled. The order has less symmetry than the crystal, and these directions are for one of its domains.", "In meV per magnetic atom, the energy along [0 1 −0.45] less that along a is made of +0.026 from spin–orbit coupling in second variation with smearing, +0.072 from removing the smearing and +0.000 from the dipolar fields between the atoms (without a sample's shape). Half the change in each element's spin–orbit energy is Ni −0.060, Pt +0.026. That splits what two elements cause together equally between them, and would add up to the first part if second order were exact. Here the shares add up to −0.034, which is far from it, so they are at best a rough guide to which element causes the anisotropy.", "Orbital moments are means over a site's atoms, projected on orthogonalised (Löwdin) atomic orbitals, in second variation, and positive where parallel to the atom's spin.", "The anisotropy field 2|K|/M would be 1.30 T and the hardness 1.70, but no field, magnetic hardness or energy product is given as a value, since K's sign isn't settled.", "The dipolar part is summed over the spin density of the run without spin–orbit coupling. It leaves out each atom's field on itself, taking an atom to be all the points that lie nearest to it.", "In its projected form, r²SCAN sees the spin density only along the direction that is being tested, so a tilt of the spins away from that direction has no exchange field.", "By the DFT code's own check, second variation's spin–orbit part may be off even in sign, through terms of higher order in the coupling or too coarse a k-mesh.", "The finest k-mesh has 3,888 points. The directions' energies are summed on it by tetrahedra, which have no smearing but converge more slowly with the k-mesh. The density, the spin and orbital moments and the elements' shares have a Gaussian smearing of 0.1 eV. The PAW data and the cutoff, of 627 eV, are the defaults of the DFT code.", "The remaining notes are on the crystal's structure and ground state.", "A distortion to a lower symmetry strains the crystal by up to 0.4%, which is averaged out in the structure that is given."]}, "run_times": {"this_property": ["r²SCAN single point (18 atoms, 144 k-points, spin-polarised): 49 s on 16 vCPUs (Intel Xeon).", "NumPy and SciPy, dipolar sum over the spin density: 5 s on 16 vCPUs (Intel Xeon).", "r²SCAN single point with force-theorem magnetic anisotropy, continued from the converged state, 2 runs (18 atoms, 144 k-points, spin-polarised): 8.6 min (1,152-point k-mesh for the non-self-consistent bands) and 22 min (3,888-point k-mesh for the non-self-consistent bands) on 16 vCPUs (Intel Xeon).", "Together these used 8.3 vCPU-hours."]}}